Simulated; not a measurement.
{"formula": "Nb3GaCN", "space_group": "P-3m1", "property": "Bader charges", "method": {"name": "r²SCAN, with Bader's analysis of the density", "program": "our DFT code", "known_error": "In our tests on over 100 crystals, our DFT code's and VASP's mean charges of an element differed by 0.01 e in the median, and by about 0.3 e at most, in perchlorates, where our DFT code's match a calculation with all the electrons."}, "notes": ["Sites are numbered by element in the order of the structure's list, and are given only where an element's atoms differ by 0.05 e or more.", "A Bader charge is not an oxidation state: in a salt it's usually smaller, and in an alloy it also counts how the atoms share the space.", "Our own script averages the atoms' charges, and gives any maximum of the density on a bond between two like atoms of a non-metal or metalloid to those atoms.", "Electrons between the atoms, as in an electride, count as an atom's unless the density has a maximum there."], "structure": {"cell": {"a": 3.112, "c": 18.849}, "sites": [["Nb", "1a", 0, 0, 0], ["Nb", "1b", 0, 0, 0.5], ["Nb", "2d", "1/3", "2/3", 0.1319], ["Nb", "2d", "1/3", "2/3", 0.3638], ["Ga", "2c", 0, 0, 0.2477], ["C", "2d", "1/3", "2/3", 0.57], ["N", "2d", "1/3", "2/3", 0.9335]], "relaxed_in": "r²SCAN", "starting_structure": "a calculated one from the Open Quantum Materials Database"}, "values": {"mean_charges_e": {"Nb": 1.43, "Ga": -0.65, "C": -1.83, "N": -1.8}, "charges_of_unlike_sites_e": {"Nb1": 1.87, "Nb2": 1.84, "Nb3": 1.19, "Nb4": 1.23}, "mean_basin_volumes_Å3": {"Nb": 12.9, "Ga": 18.9, "C": 11.2, "N": 10.2}}, "ground_state": {"method": "r²SCAN", "program": "our DFT code", "energy_above_hull_meV_per_atom": 92, "magnetic_order": "none"}, "run_times": {"this_property": ["Our DFT code, r²SCAN single point with Bader charges (12 atoms, 729 k-points): 50 s on 4 vCPUs (Intel Xeon)."]}}